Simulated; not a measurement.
{"subject": "Diffusion of Ag in place of Al, with one Al vacancy, along the Σ5 (310)[001] symmetric tilt boundary of RhAl (CsCl type)", "series": ["Vacancies, alone or with a guest, diffusing along the Σ5 (310)[001] symmetric tilt boundary of RhAl (CsCl type), in which the moving element changes", "Diffusion of Ag in place of Al, with one Al vacancy, along grain boundaries of RhAl (CsCl type), in which the boundary changes"], "method": "Plane-wave PAW r²SCAN, at a cutoff of 450 eV, with no spin–orbit coupling, zero-point energy, tunnelling or entropy. The periodic cell has 156 sites and one defect, 8.9 Å from its images. Its size is fixed, as are the atoms at its second boundary, 12.7 Å away. The perfect crystal's cell has 128 sites, and meshes that are about as dense. The perfect crystal's lowest form was also relaxed in r²SCAN in a cell of 432 sites. That changes its lowest energy by -0.18 eV in r²SCAN, and the segregation energies count from there. PBEsol and RPBE take r²SCAN's change. The perfect crystal's barriers are still the smaller cell's. A learned potential proposed the defect's forms and the hops between them, some of several atoms at once, within about 4.5 Å of the boundary. An optimiser of ours then relaxed on r²SCAN's forces the forms that might be lowest, and the forms and saddles of the lowest routes, aiming at 0.03 eV/Å, on 5 k-points and with a Gaussian smearing of 0.25 eV. Those runs had no spin. It passed by those of the host's hops that the potential, corrected by the case's DFT results, put about 0.3 eV or more under their route's top. For some lesser hop it found only a path that stays under the route's top, and no saddle. Hops in which atoms pass from site to site in a ring round the cell, or that take an antisite about half its width from the rest of the defect, were left out. Each relaxed hop was traced from end to end, in steps that move no atom by more than about 1 Å, so a short one may have no points but its ends and its top. No frequencies were calculated. Each energy is a single point on 27 k-points, with a search for lower electronic states, extrapolated from a smearing of 0.15 eV. There the program solves a few k-points and interpolates to the rest, and the search's trials take a coarser mesh. The other methods are such single points on r²SCAN's deciding structures, on 27 k-points, scaled to their own volume of RhAl: PBEsol (360 eV, lengths × 0.9977) and RPBE (360 eV, lengths × 1.0142). Lengths, charges and moments are r²SCAN's. A route is a chain of hops that carries Ag on without end, at least partly along the named direction, and its migration barrier is its highest point over that defect's lowest form. A guest and its vacancy or extra atom travel together, within about half the cell's width, so routes on which they part are left out. Of the host's atoms only Al was sent from site to site, so forms and routes with antisites weren't sought, though any that turned up count. They could raise or lower the barrier. Each migration barrier counts from the lowest state in its own cell, so where the boundary binds the mover it can have a higher one than the crystal and still carry more.", "known_errors": "In random cases without a gap, a second search, twice as hard and on another potential, changed the easiest direction's value by 0.03 eV on average (2% of the mean value), and by over 0.1 eV in 4 of 32, and the other direction's by 0.02 eV on average (1% of the mean value), and by over 0.1 eV in 3 of 32. In tests, mostly of metals' grain boundaries, a new search in a cell of about twice the area changed the easiest direction's value by 0.15 eV on average (8% of the mean value), and by over 0.1 eV in 7 of 12, and the other direction's by 0.13 eV on average (6% of the mean value), and by over 0.1 eV in 3 of 11. One ordered boundary or interface at 0 K isn't a real one, which is more disordered and has many routes. ", "lab_check": "Too few measurements could be compared to pass or fail our migration barriers in conducting compounds. The mean error of r²SCAN was 1.56 eV for 3 loosely measured activation energies of guests in films of TiN (205% of their size, with all of ours too high). Such measurements disagree widely, and a film may have open gaps between its grains.", "clean_boundary": {"method": "r²SCAN", "crystal": "CsCl type", "sigma": 5, "disorientation_deg": 36.87, "energy_J_m2": 1.503, "excess_volume_A": 0.47, "work_of_separation_J_m2": 3.5, "roomiest_hole_radius_A": 2.24, "roomiest_hole_radius_in_the_bulk_A": 1.67, "repeat_in_coincidence_cells": 1, "found_by": "A search of 1,000 trials on interatomic potentials, ranked by the learned PET-MAD, varied the grains' slide, the boundary's number of atoms and its repeat, at the crystal's composition. r²SCAN relaxed the lowest candidates, and this is the lowest of those that ended soundly, or the simplest that ties with it."}, "in_the_perfect_crystal": [{"defect": "Ag in place of Al, with one Al vacancy", "searched": {"PET-MAD": {"starts": 20, "forms": 5, "paths": 4}, "r²SCAN": {"forms": 5, "paths": 1}}, "forms": [{"form": "A", "Ag": {"neighbours_A": {"Rh": [2.67, 2.67, 2.67, 2.67, 2.67, 2.67, 2.67, 2.67], "Al": [2.94, 2.94, 2.94, 2.96, 2.96, 2.97]}, "next_atom_beyond_those_A": 4.21, "Voronoi_volume_A3": 14.1, "from_the_nearest_Al_site_A": 0.01, "Bader_charge_e": -0.11}, "emptiest_Al_site_before_it_was_emptied": {"neighbours_A": {"Rh": [2.58, 2.58, 2.58, 2.58, 2.58, 2.58, 2.58, 2.58], "Al": [2.98, 2.98, 2.98, 2.98, 2.98, 2.98]}, "next_atom_beyond_those_A": 4.21, "Voronoi_volume_A3": 13.2}, "nearest_atom_to_that_site_now_A": 2.58, "Ag_to_that_A": 6.66, "over_the_lowest_form_eV": {"r²SCAN": 0.0}}, {"form": "B", "Ag": {"neighbours_A": {"Rh": [2.66, 2.66, 2.67, 2.67, 2.67, 2.67, 2.67, 2.67], "Al": [2.92, 2.93, 2.94, 2.95, 2.96, 2.96]}, "next_atom_beyond_those_A": 4.2, "Voronoi_volume_A3": 14.1, "from_the_nearest_Al_site_A": 0.01, "Bader_charge_e": -0.11}, "emptiest_Al_site_before_it_was_emptied": {"neighbours_A": {"Rh": [2.58, 2.58, 2.58, 2.58, 2.58, 2.58, 2.58, 2.58], "Al": [2.98, 2.98, 2.98, 2.98, 2.98, 2.98]}, "next_atom_beyond_those_A": 4.21, "Voronoi_volume_A3": 13.2}, "nearest_atom_to_that_site_now_A": 2.55, "Ag_to_that_A": 4.2, "over_the_lowest_form_eV": {"r²SCAN": 0.05}}, {"form": "C", "Ag": {"neighbours_A": {"Rh": [2.67, 2.67, 2.67, 2.67, 2.67, 2.67, 2.67, 2.68], "Al": [2.94, 2.94, 2.94, 2.96, 2.96, 2.96]}, "next_atom_beyond_those_A": 4.21, "Voronoi_volume_A3": 14.1, "from_the_nearest_Al_site_A": 0.01, "Bader_charge_e": -0.1}, "emptiest_Al_site_before_it_was_emptied": {"neighbours_A": {"Rh": [2.58, 2.58, 2.58, 2.58, 2.58, 2.58, 2.58, 2.58], "Al": [2.98, 2.98, 2.98, 2.98, 2.98, 2.98]}, "next_atom_beyond_those_A": 4.21, "Voronoi_volume_A3": 13.2}, "nearest_atom_to_that_site_now_A": 2.47, "Ag_to_that_A": 5.14, "over_the_lowest_form_eV": {"r²SCAN": 0.07}}, {"form": "D", "Ag": {"neighbours_A": {"Rh": [2.65, 2.65, 2.65, 2.65, 2.69, 2.69, 2.69, 2.69], "Al": [2.93, 2.93, 2.93, 2.93, 3.0]}, "next_atom_beyond_those_A": 4.14, "Voronoi_volume_A3": 14.5, "from_the_nearest_Al_site_A": 0.05, "Bader_charge_e": -0.11}, "emptiest_Al_site_before_it_was_emptied": {"neighbours_A": {"Rh": [2.58, 2.58, 2.58, 2.58, 2.58, 2.58, 2.58, 2.58], "Al": [2.98, 2.98, 2.98, 2.98, 2.98, 2.98]}, "next_atom_beyond_those_A": 4.21, "Voronoi_volume_A3": 13.2}, "nearest_atom_to_that_site_now_A": 2.59, "Ag_to_that_A": 2.93, "over_the_lowest_form_eV": {"r²SCAN": 0.17}}], "main_hops": [{"hop": 1, "between_forms": ["D", "D"], "atoms_that_move_A": [["Ag", 2.87]], "Ag_at_the_top": {"neighbours_A": {"Rh": [2.44, 2.44, 2.44, 2.44]}, "next_atom_beyond_those_A": 3.27, "Voronoi_volume_A3": 18.4, "Bader_charge_e": 0.04}, "top_over_its_two_ends_eV": {"r²SCAN": [2.55, 2.55]}, "top_over_the_lowest_form_eV": {"r²SCAN": 2.71}}], "lowest_route_in_any_direction": {"hops_in_a_repeat": 5, "repeat_A": 2.98, "highest_hop": 1, "migration_barrier_eV": {"r²SCAN": 2.71, "PBEsol": 2.76, "RPBE": 2.4}}}], "at_the_boundary": [{"defect": "Ag in place of Al, with one Al vacancy", "searched": {"PET-MAD": {"starts": 91, "forms": 90, "paths": 126}, "r²SCAN": {"forms": 14, "paths": 6}}, "forms": [{"form": "A", "Ag": {"height_A": 0.01, "neighbours_A": {"Al": [2.64, 3.21, 3.21, 3.21, 3.22], "Rh": [2.78, 2.78, 2.95, 2.95, 2.95, 2.95]}, "next_atom_beyond_those_A": 3.6, "Voronoi_volume_A3": 19.6, "from_the_nearest_Al_site_A": 1.34}, "emptiest_Al_site_before_it_was_emptied": {"height_A": 1.3, "neighbours_A": {"Rh": [2.5, 2.5, 2.53, 2.53, 2.62, 2.62], "Al": [2.6, 2.84, 2.9, 2.98, 2.98, 3.13]}, "next_atom_beyond_those_A": 3.96, "Voronoi_volume_A3": 14.2}, "nearest_atom_to_that_site_now_A": 1.36, "Ag_to_that_A": 1.36, "over_the_lowest_form_eV": {"r²SCAN": 0.0}}, {"form": "B", "Ag": {"height_A": 1.04, "neighbours_A": {"Al": [2.37, 2.94, 2.95, 2.97, 2.98, 2.99], "Rh": [2.65, 2.67, 2.72, 2.73, 2.76, 2.77]}, "next_atom_beyond_those_A": 3.82, "Voronoi_volume_A3": 15.4, "from_the_nearest_Al_site_A": 0.28}, "emptiest_Al_site_before_it_was_emptied": {"height_A": 1.3, "neighbours_A": {"Rh": [2.5, 2.5, 2.53, 2.53, 2.62, 2.62], "Al": [2.6, 2.84, 2.9, 2.98, 2.98, 3.13]}, "next_atom_beyond_those_A": 3.96, "Voronoi_volume_A3": 14.2}, "nearest_atom_to_that_site_now_A": 2.26, "Ag_to_that_A": 3.79, "over_the_lowest_form_eV": {"r²SCAN": 0.38}}, {"form": "C", "Ag": {"height_A": 1.83, "neighbours_A": {"Rh": [2.62, 2.62, 2.72, 2.72, 2.75, 2.75, 2.82, 2.82], "Al": [2.81, 2.91, 2.91, 3.23]}, "next_atom_beyond_those_A": 3.77, "Voronoi_volume_A3": 15.8, "from_the_nearest_Al_site_A": 0.11}, "emptiest_Al_site_before_it_was_emptied": {"height_A": 3.06, "neighbours_A": {"Rh": [2.47, 2.47, 2.59, 2.59, 2.6, 2.6, 2.61, 2.61], "Al": [2.95, 2.98, 2.98, 2.98, 3.01, 3.2]}, "next_atom_beyond_those_A": 4.18, "Voronoi_volume_A3": 13.2}, "nearest_atom_to_that_site_now_A": 2.31, "Ag_to_that_A": 3.05, "over_the_lowest_form_eV": {"r²SCAN": 2.19}}, {"form": "D", "Ag": {"height_A": 3.08, "neighbours_A": {"Rh": [2.58, 2.58, 2.66, 2.66, 2.67, 2.67, 2.69, 2.7], "Al": [2.91, 2.92, 2.95, 2.95, 3.21]}, "next_atom_beyond_those_A": 4.17, "Voronoi_volume_A3": 14.4, "from_the_nearest_Al_site_A": 0.03}, "emptiest_Al_site_before_it_was_emptied": {"height_A": 1.94, "neighbours_A": {"Rh": [2.51, 2.51, 2.64, 2.64, 2.69, 2.69, 2.71, 2.71], "Al": [2.9, 2.98, 2.98, 3.01, 3.16]}, "next_atom_beyond_those_A": 3.88, "Voronoi_volume_A3": 14.4}, "nearest_atom_to_that_site_now_A": 2.55, "Ag_to_that_A": 3.04, "over_the_lowest_form_eV": {"r²SCAN": 2.88}}], "main_hops": [{"hop": 1, "between_forms": ["A", "B"], "atoms_that_move_A": [["Al", 2.85], ["Ag", 1.08]], "Ag_at_the_top": {"height_A": 0.82, "neighbours_A": {"Al": [2.43, 2.81, 2.95, 3.09], "Rh": [2.65, 2.65, 2.75, 2.8, 2.83, 2.94]}, "next_atom_beyond_those_A": 3.18, "Voronoi_volume_A3": 16.5}, "top_over_its_two_ends_eV": {"r²SCAN": [1.3, 0.92]}, "top_over_the_lowest_form_eV": {"r²SCAN": 1.3}}, {"hop": 2, "between_forms": ["C", "D"], "atoms_that_move_A": [["Ag", 3.09]], "Ag_at_the_top": {"height_A": 2.3, "neighbours_A": {"Rh": [2.45, 2.45, 2.55, 2.55]}, "next_atom_beyond_those_A": 3.23, "Voronoi_volume_A3": 20.1}, "top_over_its_two_ends_eV": {"r²SCAN": [2.87, 2.18]}, "top_over_the_lowest_form_eV": {"r²SCAN": 5.05}}], "lowest_route_along_[001]": {"hops_in_a_repeat": 5, "repeat_A": {"[001]": 2.98, "[1-30]": 0.0}, "highest_hop": 1, "migration_barrier_eV": {"r²SCAN": 1.3, "PBEsol": 1.19, "RPBE": 1.2}}, "lowest_route_along_[1-30]": {"hops_in_a_repeat": 21, "repeat_A": {"[001]": 0.0, "[1-30]": 9.42}, "highest_hop": 2, "migration_barrier_eV": {"r²SCAN": 5.05, "PBEsol": 5.08, "RPBE": 4.59}}}], "result": {"in the perfect crystal": {"migration_barrier_eV": {"r²SCAN": 2.71, "PBEsol": 2.76, "RPBE": 2.4}}, "along [001]": {"migration_barrier_eV": {"r²SCAN": 1.3, "PBEsol": 1.19, "RPBE": 1.2}}, "along [1-30]": {"migration_barrier_eV": {"r²SCAN": 5.05, "PBEsol": 5.08, "RPBE": 4.59}}, "segregation_energy_eV_negative_if_bound": {"r²SCAN": -0.98, "PBEsol": -0.93, "RPBE": -0.91}, "easiest_top_over_the_lowest_state_in_the_perfect_crystal_eV": {"r²SCAN": 0.32, "PBEsol": 0.26, "RPBE": 0.29}, "easiest_direction_less_the_perfect_crystal_eV": {"r²SCAN": -1.41, "PBEsol": -1.57, "RPBE": -1.2}, "agreement": "The methods agree on the sign. In r²SCAN, PBEsol and RPBE the migration barrier is lower along the boundary. They span 0.37 eV, or 24% of the largest.", "with_the_segregation_energy_counted": {"about": "That difference plus the segregation energy is the change in the activation energy of the flux that this defect carries, while it's dilute and in equilibrium with the perfect crystal. A strongly bound one soon fills its sites, and then gains less. Another defect may carry more.", "easiest_direction_less_the_perfect_crystal_eV": {"r²SCAN": -2.4, "PBEsol": -2.5, "RPBE": -2.12}, "agreement": "The methods agree on the sign. In r²SCAN, PBEsol and RPBE that flux has a lower activation energy along the boundary. They span 0.38 eV, or 15% of the largest."}, "log10_rates": {"about": "The common logarithm of (kT/h) exp(−E/kT), per second, with that migration barrier as E. The prefactor is assumed, and entropies and correlation are left out, so it may be off by a few powers of ten. It's for a defect that is already there.", "at_100_C": {"easiest direction": {"r²SCAN": -4.7, "PBEsol": -3.2, "RPBE": -3.3, "spread": 1.5}, "perfect crystal": {"r²SCAN": -23.7, "PBEsol": -24.4, "RPBE": -19.5, "spread": 4.9}}, "at_400_C": {"easiest direction": {"r²SCAN": 3.4, "PBEsol": 4.2, "RPBE": 4.2, "spread": 0.8}, "perfect crystal": {"r²SCAN": -7.1, "PBEsol": -7.5, "RPBE": -4.8, "spread": 2.7}}}}, "structures": {"of": "Ag in place of Al, with one Al vacancy, at the boundary, relaxed in r²SCAN", "cell_A": [[8.9356, 0.0, 0.0], [0.0, 9.419, 0.0], [0.0, 0.0, 25.4271]], "boundary_at_z_A": 12.71, "symbols": "Rh Rh Rh Rh Rh Rh Rh Rh Rh Al Al Al Al Al Al Al Al Al Al Al Al Al Al Al Rh Rh Rh Rh Rh Rh Rh Rh Rh Rh Rh Rh Rh Rh Rh Rh Rh Rh Rh Rh Rh Rh Rh Rh Rh Rh Rh Rh Rh Rh Rh Rh Rh Rh Rh Rh Rh Rh Rh Rh Rh Rh Rh Rh Rh Rh Rh Rh Rh Rh Rh Rh Rh Rh Rh Rh Rh Rh Rh Rh Rh Rh Rh Rh Rh Rh Rh Rh Rh Al Al Al Al Al Al Al Al Al Al Al Al Al Al Al Al Al Al Al Al Al Al Al Al Al Al Al Al Al Al Al Al Al Al Al Al Al Al Al Al Al Al Al Al Al Al Al Al Al Al Al Al Al Al Al Al Al Al Al Al Al Ag", "lowest_form_A": [[0.0, 4.36, 0.0], [0.0, 1.32, 1.29], [0.0, 1.32, 24.13], [2.98, 4.36, 0.0], [2.98, 1.32, 1.29], [2.98, 1.32, 24.13], [5.96, 4.36, 0.0], [5.96, 1.32, 1.29], [5.96, 1.32, 24.13], [1.49, 8.92, 0.0], [1.49, 6.07, 1.3], [1.49, 3.24, 1.94], [1.49, 3.24, 23.49], [1.49, 6.07, 24.12], [4.47, 8.92, 0.0], [4.47, 6.07, 1.3], [4.47, 3.24, 1.94], [4.47, 3.24, 23.49], [4.47, 6.07, 24.12], [7.45, 8.92, 0.0], [7.45, 6.07, 1.3], [7.45, 3.24, 1.94], [7.45, 3.24, 23.49], [7.45, 6.07, 24.12], [0.0, 7.96, 2.09], [-0.0, 5.11, 3.07], [-0.0, 2.36, 4.03], [-0.0, 8.94, 4.97], [-0.0, 6.11, 5.88], [0.0, 3.3, 6.88], [0.0, 0.49, 7.79], [0.0, 7.08, 8.71], [0.02, 4.3, 9.68], [-0.01, 1.44, 10.7], [-0.01, 8.05, 11.43], [-0.07, 5.29, 12.71], [-0.0, 8.04, 14.0], [-0.01, 1.43, 14.73], [0.03, 4.3, 15.74], [0.0, 7.08, 16.72], [0.01, 0.49, 17.64], [0.0, 3.3, 18.55], [-0.0, 6.11, 19.55], [0.0, 8.94, 20.45], [-0.0, 2.36, 21.39], [-0.0, 5.11, 22.36], [-0.0, 7.96, 23.34], [2.98, 7.96, 2.09], [2.98, 5.11, 3.07], [2.98, 2.36, 4.03], [2.98, 8.94, 4.97], [2.98, 6.11, 5.88], [2.97, 3.3, 6.88], [2.97, 0.49, 7.79], [2.97, 7.08, 8.71], [2.95, 4.3, 9.68], [2.98, 1.44, 10.7], [2.98, 8.05, 11.43], [3.05, 5.29, 12.71], [2.98, 8.05, 14.0], [2.99, 1.43, 14.73], [2.95, 4.3, 15.74], [2.98, 7.08, 16.72], [2.97, 0.49, 17.64], [2.97, 3.3, 18.55], [2.98, 6.11, 19.55], [2.98, 8.94, 20.45], [2.98, 2.36, 21.39], [2.98, 5.11, 22.36], [2.98, 7.96, 23.34], [5.96, 7.96, 2.09], [5.96, 5.1, 3.07], [5.96, 2.36, 4.04], [5.96, 8.94, 4.97], [5.96, 6.11, 5.89], [5.96, 3.31, 6.89], [5.96, 0.49, 7.79], [5.96, 7.07, 8.72], [5.96, 4.3, 9.69], [5.96, 1.47, 10.69], [5.96, 8.09, 11.44], [5.96, 5.07, 12.72], [5.96, 8.08, 13.99], [5.96, 1.47, 14.74], [5.96, 4.3, 15.73], [5.96, 7.07, 16.71], [5.96, 0.49, 17.64], [5.96, 3.31, 18.54], [5.96, 6.11, 19.54], [5.96, 8.94, 20.45], [5.96, 2.36, 21.39], [5.96, 5.1, 22.36], [5.96, 7.96, 23.34], [1.49, 0.45, 3.07], [1.49, 7.06, 3.99], [1.49, 4.21, 4.97], [1.49, 1.42, 5.9], [1.49, 8.01, 6.86], [1.49, 5.21, 7.8], [1.49, 2.38, 8.85], [1.49, 8.98, 9.7], [1.49, 6.1, 10.8], [1.49, 0.36, 12.72], [1.49, 6.1, 14.63], [1.49, 8.98, 15.73], [1.49, 2.38, 16.58], [1.49, 5.21, 17.63], [1.49, 8.01, 18.57], [1.49, 1.42, 19.53], [1.49, 4.2, 20.46], [1.49, 7.06, 21.44], [1.49, 0.45, 22.36], [4.47, 0.45, 3.07], [4.47, 7.06, 3.99], [4.47, 4.21, 4.98], [4.47, 1.42, 5.9], [4.46, 8.01, 6.87], [4.44, 5.2, 7.82], [4.45, 2.36, 8.8], [4.46, 9.0, 9.7], [4.47, 6.16, 10.75], [4.4, 3.38, 11.43], [4.45, 0.48, 12.72], [4.41, 3.38, 14.0], [4.47, 6.16, 14.68], [4.46, 9.0, 15.73], [4.45, 2.36, 16.63], [4.45, 5.2, 17.6], [4.47, 8.0, 18.56], [4.47, 1.42, 19.52], [4.47, 4.21, 20.45], [4.47, 7.06, 21.44], [4.47, 0.45, 22.36], [7.45, 0.45, 3.07], [7.44, 7.06, 3.99], [7.45, 4.21, 4.98], [7.45, 1.42, 5.9], [7.45, 8.01, 6.87], [7.47, 5.2, 7.82], [7.46, 2.36, 8.8], [7.46, 9.0, 9.7], [7.44, 6.16, 10.76], [7.5, 3.38, 11.43], [7.46, 0.48, 12.72], [7.51, 3.38, 14.0], [7.44, 6.16, 14.68], [7.46, 9.0, 15.73], [7.46, 2.36, 16.63], [7.47, 5.2, 17.6], [7.45, 8.0, 18.56], [7.45, 1.42, 19.53], [7.45, 4.21, 20.45], [7.44, 7.06, 21.44], [7.45, 0.45, 22.36], [1.49, 2.99, 12.72]], "top_of_the_easiest_route_A": [[0.0, 4.36, 0.0], [0.0, 1.32, 1.29], [0.0, 1.32, 24.13], [2.98, 4.36, 0.0], [2.98, 1.32, 1.29], [2.98, 1.32, 24.13], [5.96, 4.36, 0.0], [5.96, 1.32, 1.29], [5.96, 1.32, 24.13], [1.49, 8.92, 0.0], [1.49, 6.07, 1.3], [1.49, 3.24, 1.94], [1.49, 3.24, 23.49], [1.49, 6.07, 24.12], [4.47, 8.92, 0.0], [4.47, 6.07, 1.3], [4.47, 3.24, 1.94], [4.47, 3.24, 23.49], [4.47, 6.07, 24.12], [7.45, 8.92, 0.0], [7.45, 6.07, 1.3], [7.45, 3.24, 1.94], [7.45, 3.24, 23.49], [7.45, 6.07, 24.12], [-0.0, 7.96, 2.08], [-0.0, 5.11, 3.06], [-0.01, 2.36, 4.03], [-0.01, 8.95, 4.96], [-0.01, 6.12, 5.87], [-0.01, 3.31, 6.86], [-0.01, 0.5, 7.77], [-0.01, 7.09, 8.7], [-0.02, 4.32, 9.64], [-0.08, 1.4, 10.62], [-0.02, 8.08, 11.43], [-0.09, 5.38, 12.75], [0.01, 8.06, 13.99], [0.03, 1.46, 14.71], [0.03, 4.29, 15.74], [0.01, 7.07, 16.73], [0.01, 0.48, 17.65], [0.01, 3.29, 18.55], [0.0, 6.1, 19.55], [0.01, 8.93, 20.46], [0.01, 2.35, 21.4], [0.0, 5.1, 22.36], [0.0, 7.96, 23.34], [2.98, 7.96, 2.08], [2.98, 5.11, 3.06], [2.97, 2.36, 4.03], [2.97, 8.95, 4.97], [2.97, 6.12, 5.87], [2.96, 3.31, 6.88], [2.96, 0.51, 7.78], [2.96, 7.1, 8.7], [2.96, 4.31, 9.7], [3.0, 1.48, 10.71], [2.96, 8.1, 11.44], [3.03, 5.36, 12.66], [3.0, 8.01, 14.01], [3.02, 1.27, 14.89], [3.0, 4.29, 15.81], [2.99, 7.05, 16.74], [2.99, 0.46, 17.68], [2.99, 3.29, 18.56], [2.99, 6.1, 19.56], [2.99, 8.93, 20.47], [2.98, 2.35, 21.4], [2.98, 5.1, 22.36], [2.98, 7.96, 23.34], [5.95, 7.96, 2.08], [5.95, 5.11, 3.07], [5.95, 2.36, 4.03], [5.95, 8.95, 4.97], [5.94, 6.12, 5.88], [5.94, 3.32, 6.88], [5.94, 0.5, 7.78], [5.94, 7.09, 8.7], [5.94, 4.32, 9.67], [5.94, 1.49, 10.7], [5.94, 8.11, 11.43], [5.99, 5.19, 12.66], [5.97, 8.05, 13.98], [5.99, 1.43, 14.73], [5.95, 4.28, 15.74], [5.98, 7.06, 16.73], [5.98, 0.48, 17.66], [5.97, 3.29, 18.55], [5.97, 6.1, 19.55], [5.97, 8.93, 20.46], [5.96, 2.35, 21.4], [5.96, 5.1, 22.36], [5.96, 7.96, 23.34], [1.48, 0.45, 3.07], [1.48, 7.06, 3.98], [1.48, 4.21, 4.97], [1.48, 1.43, 5.89], [1.48, 8.02, 6.85], [1.49, 5.22, 7.8], [1.48, 2.38, 8.84], [1.48, 9.0, 9.69], [1.46, 6.15, 10.77], [1.5, 0.46, 12.74], [1.5, 6.1, 14.66], [1.47, 8.93, 15.76], [1.5, 2.36, 16.6], [1.49, 5.2, 17.63], [1.5, 7.99, 18.58], [1.5, 1.41, 19.53], [1.5, 4.2, 20.46], [1.49, 7.05, 21.44], [1.49, 0.45, 22.36], [4.46, 0.45, 3.07], [4.46, 7.06, 3.98], [4.46, 4.21, 4.97], [4.46, 1.43, 5.9], [4.45, 8.02, 6.86], [4.43, 5.22, 7.81], [4.45, 2.38, 8.8], [4.44, 9.02, 9.69], [4.47, 6.2, 10.72], [4.52, 3.44, 11.54], [4.44, 0.5, 12.75], [2.92, 3.21, 13.68], [4.5, 6.09, 14.66], [4.52, 8.92, 15.77], [4.5, 2.36, 16.61], [4.49, 5.2, 17.64], [4.48, 7.99, 18.58], [4.48, 1.41, 19.53], [4.47, 4.2, 20.46], [4.47, 7.05, 21.44], [4.47, 0.45, 22.36], [7.44, 0.45, 3.07], [7.44, 7.06, 3.98], [7.44, 4.21, 4.97], [7.44, 1.43, 5.89], [7.44, 8.02, 6.85], [7.44, 5.22, 7.79], [7.43, 2.37, 8.77], [7.42, 8.99, 9.67], [7.43, 6.2, 10.75], [7.45, 3.41, 11.42], [7.46, 0.5, 12.73], [7.46, 3.4, 14.0], [7.44, 6.16, 14.71], [7.47, 9.02, 15.71], [7.46, 2.35, 16.62], [7.46, 5.17, 17.59], [7.46, 8.0, 18.57], [7.46, 1.41, 19.53], [7.45, 4.2, 20.45], [7.45, 7.05, 21.44], [7.45, 0.45, 22.36], [1.28, 3.28, 11.89]]}, "run_times": ["search for forms and paths on the learned potential PET-MAD (155 atoms): 1,726 s on 16 vCPUs (AMD EPYC 9755).", "force constants on the learned potential PET-MAD, from which DFT's optimiser starts, 5 runs (155 atoms): 63 to 272 s each on 8 vCPUs (AMD EPYC 9755).", "r²SCAN relaxations of forms, paths and saddles in the DFT code, 5 runs (155 atoms): 27 to 133 s each on one H100.", "search for forms and paths on the learned potential PET-MAD, 8 runs (127 to 155 atoms): 2 to 196 s each on 8 vCPUs (AMD EPYC 9755).", "r²SCAN single point, with a search for lower electronic states, in the DFT code, 14 runs (127 to 432 atoms): 30 to 132 s each on one H100.", "PBEsol stresses of the perfect crystal, for its lattice, in the DFT code (2 atoms): 10 s on 16 vCPUs (AMD EPYC).", "PBEsol single point, with a search for lower electronic states, in the DFT code, 6 runs (127 to 155 atoms): 18 to 27 s each on one H100.", "RPBE stresses of the perfect crystal, for its lattice, in the DFT code (2 atoms): 8 s on 16 vCPUs (AMD EPYC).", "RPBE single point, with a search for lower electronic states, in the DFT code, 6 runs (127 to 155 atoms): 18 to 23 s each on one H100.", "r²SCAN single point, with a search for lower electronic states, in the DFT code (156 atoms): 38 s on one H200.", "PBEsol single point, with a search for lower electronic states, in the DFT code (156 atoms): 18 s on one H200.", "RPBE single point, with a search for lower electronic states, in the DFT code (156 atoms): 21 s on one H200.", "r²SCAN relaxations of forms, paths and saddles in the DFT code, 5 runs (127 atoms): 174 to 606 s each on 8 vCPUs (AMD EPYC 9755).", "r²SCAN single point, with a search for lower electronic states, in the DFT code (128 atoms): 207 s on 16 vCPUs (AMD EPYC).", "PBEsol single point, with a search for lower electronic states, in the DFT code (128 atoms): 87 s on 16 vCPUs (AMD EPYC).", "RPBE single point, with a search for lower electronic states, in the DFT code (128 atoms): 80 s on 16 vCPUs (AMD EPYC).", "r²SCAN relaxation (127 atoms): 170 s on 8 vCPUs (AMD EPYC 9755).", "r²SCAN relaxation (431 atoms): 15 s on one H100."]}